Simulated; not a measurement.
{"formula": "SrAuTeO6", "space_group": "C2", "property": "magnetic ordering temperature, exchange couplings and magnons", "method": {"name": "r²SCAN fit to collinear orders' energies, with a classical Monte Carlo", "program": "The DFT code and UppASD 6.0.2", "known_error": "On insulators in our tests, it came within a quarter of the measured ordering temperature for 8 of 17, and was mostly too high."}, "notes": ["The couplings are from the energies of collinear orders, with the relaxed crystal held. 26 runs were made, in cells of up to 36 atoms. The k-meshes have 32 to 90 points.", "The Curie–Weiss temperature is much rougher than an ordering temperature, and can have the wrong sign where couplings compete.", "A coupling's neighbours are the number of such pairs that an atom of its first site has, on average.", "With the same couplings, quantum spins S would have mean-field and Curie–Weiss temperatures (S + 1)/S times as large as these classical ones.", "The values leave out spin–orbit coupling.", "The remaining notes are on the crystal's structure and ground state.", "r²SCAN can choose the wrong magnetic order, or give one to a crystal that really has none."], "caution": "Some of these results are doubtful; see the notes after them.", "structure": {"cell": {"a": 5.429, "b": 9.096, "c": 5.359, "beta": 91.46}, "sites": [["Sr", "2a", 0, 0, 0], ["Au", "2b", 0, 0.6715, 0.5], ["Te", "2b", 0, 0.3366, 0.5], ["O", "4c", 0.129, 0.5008, 0.7012], ["O", "4c", 0.1546, 0.2026, 0.725], ["O", "4c", 0.1963, 0.8279, 0.6903]], "relaxed_in": "r²SCAN", "starting_structure": "a calculated one from the Alexandria database"}, "values": {"neel_temperature_K": 9.2, "mean_field_temperature_K": 27, "curie_weiss_temperature_K": -27, "model_keeps_the_order": true, "magnon_bandwidth_meV": 14, "fastest_magnon_speed_km_per_s": 12, "mean_spins_with_what_they_induce_μB": {"Au": 1.0}, "chief_couplings": [{"pair": "Au–Au", "distance_Å": 5.43, "neighbours": 2, "spins": "opposed", "J_meV": -2.93}, {"pair": "Au–Au", "distance_Å": 7.73, "neighbours": 2, "spins": "opposed", "J_meV": -0.55}, {"pair": "Au–Au", "distance_Å": 9.33, "neighbours": 4, "spins": "half opposed", "J_meV": 0.02}]}, "ground_state": {"method": "r²SCAN", "program": "dft", "energy_above_hull_meV_per_atom": 78, "magnetic_order": "antiferromagnetic"}, "notes_on_the_results": {"notes": ["They are fitted to E = −Σ J e·e over pairs of unit vectors, so a positive J favours parallel spins. There are 9 couplings, out to 9.3 Å, which take in those of longer bonds. Of the couplings, 6 are too small to tell from none, and taken as none. The fit misses the energies by 0.02 meV per spin, where those energies span 7.0 meV per spin.", "All of one atom's couplings add up to: Au +6.97 meV. In such a sum each counts as positive where it favours this order. In the model, parallel spins lie 6.9 meV per spin above this order, with the structure held.", "In the model this order is stable against every small turn, so no spiral, canting or other order lies lower.", "In one direction its order has next to no stiffness, since its layers or chains are hardly coupled or since couplings cancel, and a lone layer or chain of such spins never quite orders. So the Monte Carlo's figure is only an estimate: the temperature at which the order spreads across the finite sample that was simulated, or across one of its layers. Whether and where the real crystal orders would depend on its anisotropy and on quantum fluctuations, which are left out.", "The magnons are from linear spin-wave theory without anisotropy. The long waves' speed in the slowest direction couldn't be settled.", "The remaining notes are on the crystal's structure and ground state.", "Without a U, the gap in r²SCAN of a compound with moments on an open d shell can be several times too narrow."]}, "run_times": {"this_property": ["r²SCAN single point, 26 runs (spin-polarised): from 7 s (18 atoms, 75 k-points) to 60 s (36 atoms, 40 k-points) on 16 vCPUs (AMD EPYC), summing to 12 min.", "UppASD, classical Heisenberg Monte Carlo temperature scan with the model's ground state and spin waves (2 spins and 8 couplings per cell, supercells of some thousands of spins): 25 s on 16 vCPUs (AMD EPYC).", "Together these used 3.3 vCPU-hours."]}}